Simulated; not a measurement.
{"material": "amorphous Ta₀.₆Hf₀.₄O₂.₃ on GaAs", "family": "amorphous insulators on silicon, germanium and other cubic channels", "design": {"channel": "GaAs", "host": "Ta", "guest": "Hf", "share": 0.4, "nitrogen": 0}, "what": "one periodic stack of amorphous Ta₀.₆Hf₀.₄O₂.₃ and GaAs(001), with two interfaces", "formula": "Ga48Hf15Ta22As40O97", "method": "A stack is periodic, with two abrupt interfaces on GaAs(001), and has no native oxide, interlayer, hydrogen or fixed charge. Both of the channel's faces end in Ga. The insulator has just enough extra anions to take the electrons of the faces' cut bonds. The insulator was melted and quenched between the faces by the learned potential PET-MAD, with every mass set to 25 u, under restraints that keep the channel whole, its back bonds free of anions, the anions apart and the film unpolarised. Then r²SCAN relaxed it for up to about eight steps at one k-point, with the channel's inner planes held, and lined up the two sides by the potentials at their atoms. The insulator's edges are medians over 6 cells of the glass alone, which PET-MAD quenched and r²SCAN relaxed. They are from PBE0 with 1/ε∞ of exact exchange, in one snapshot of PET-MAD's zero-point and 300 K vibrations. The channel's edges are HSE06's at r²SCAN's lattice, with the valence edge raised as spin–orbit coupling raises r²SCAN's. The code is our DFT code, but for the channel's lattice and spin–orbit shift and the glass's ε∞, which are VASP's.", "check_against_measurements": {"summary": "This method failed its check, against internal photoemission from one group on 12 channels and photoemission from seven groups on silicon. Between channels, a change in the insulator's conduction edge over the channel's valence edge was 0.68 eV off (root mean square), where 0.5 was allowed and predicting no change gives 0.70. A change of insulator was 0.69 eV off for electrons, against 0.64, and 0.87 for holes, against 0.92. Without silica, both were about twice as far off as predicting no change. Against internal photoemission, the conduction edges of insulators other than silica lay 0.5 eV too low on silicon, on average, and 0.5 eV too high on germanium. Barriers for holes were 0.7 eV too high on average, and Al₂O₃'s and HfO₂'s on silicon 0.9 to 2.3 eV too high. Nine of the alloy channels weren't compared, SiGe among them. The channel's gap, which the barrier for electrons subtracts, is unchecked, as are the density, the permittivity and the bonds.", "properties": {}}, "caveats": ["The potential feels no long-range field, and it sets where the ions near the interface end up, and so the interface's dipole. Melting eight pairs again in r²SCAN moved their mean barriers by up to 0.7 eV, and the standard errors leave that out.", "A stack has a gap if r²SCAN gives it over 0.3 eV at its one k-point. The others are averaged in, and the mean is unsound if they are the majority.", "By our own rule, a cell is partly crystallised if its cations' strongest Bragg peak is over half a perfect crystal's. Glassy ones have 0.15 to 0.4 of it, and some lie between.", "The hybrid's gaps of these glasses can miss those of real films by about 2 eV either way. Silica's is 9.9 eV against a measured 8.9 (Afanas'ev and Stesmans, 2000)."], "this_stack": {"electron_barrier_ev": 1.373, "hole_barrier_ev": 3.026, "r2scan_gap_at_one_k_point_ev": 1.669}, "mean_of_all_stacks": {"electron_barrier_ev": 1.316, "hole_barrier_ev": 3.085, "percent_with_a_gap": 100.0}, "partly_crystallised": false, "strongest_bragg_peak_of_the_cations": 0.255, "mean_atom_of_the_channel_faces": {"bonds_to_insulator_anions": 2.062, "bonds_to_insulator_cations": 0.0, "bonds_along_the_face": 0.0, "share_with_under_four_bonds": 0.0}, "largest_force_left_ev_angstrom": 0.07, "quench_ps": 13.8, "structure_from_learned_potential": {"lattice_angstrom": [[11.336, 0.0, 0.0], [0.0, 11.336, 0.0], [0.0, 0.0, 31.487]], "sites_fractional": [["Ga", 0.0133, 0.0449, 0.4636], ["Ga", 0.2509, 0.235, 0.4508], ["Ga", 0.0365, 0.5217, 0.4456], ["Ga", 0.2287, 0.7334, 0.4525], ["Ga", 0.5053, 0.9999, 0.4387], ["Ga", 0.7163, 0.2382, 0.4457], ["Ga", 0.5151, 0.5299, 0.4452], ["Ga", 0.7403, 0.7055, 0.4503], ["As", 0.1406, 0.3732, 0.405], ["As", 0.3699, 0.1221, 0.4012], ["As", 0.1139, 0.8843, 0.4135], ["As", 0.3709, 0.6358, 0.4039], ["As", 0.6191, 0.382, 0.4025], ["As", 0.876, 0.1313, 0.4104], ["As", 0.636, 0.8622, 0.4056], ["As", 0.8829, 0.6185, 0.4034], ["Ga", 0.0035, 0.2528, 0.3617], ["Ga", 0.2394, 0.9935, 0.3612], ["Ga", 0.0009, 0.7573, 0.3623], ["Ga", 0.2563, 0.5024, 0.3595], ["Ga", 0.4988, 0.2508, 0.3588], ["Ga", 0.7539, 0.9989, 0.3619], ["Ga", 0.5015, 0.7523, 0.3594], ["Ga", 0.7529, 0.4994, 0.3591], ["As", 0.125, 0.125, 0.315], ["As", 0.375, 0.375, 0.315], ["As", 0.125, 0.625, 0.315], ["As", 0.375, 0.875, 0.315], ["As", 0.625, 0.125, 0.315], ["As", 0.875, 0.375, 0.315], ["As", 0.625, 0.625, 0.315], ["As", 0.875, 0.875, 0.315], ["Ga", 0.0, 0.0, 0.27], ["Ga", 0.25, 0.25, 0.27], ["Ga", 0.0, 0.5, 0.27], ["Ga", 0.25, 0.75, 0.27], ["Ga", 0.5, 0.0, 0.27], ["Ga", 0.75, 0.25, 0.27], ["Ga", 0.5, 0.5, 0.27], ["Ga", 0.75, 0.75, 0.27], ["As", 0.125, 0.375, 0.225], ["As", 0.375, 0.125, 0.225], ["As", 0.125, 0.875, 0.225], ["As", 0.375, 0.625, 0.225], ["As", 0.625, 0.375, 0.225], ["As", 0.875, 0.125, 0.225], ["As", 0.625, 0.875, 0.225], ["As", 0.875, 0.625, 0.225], ["Ga", 0.0, 0.25, 0.18], ["Ga", 0.25, 0.0, 0.18], ["Ga", 0.0, 0.75, 0.18], ["Ga", 0.25, 0.5, 0.18], ["Ga", 0.5, 0.25, 0.18], ["Ga", 0.75, 0.0, 0.18], ["Ga", 0.5, 0.75, 0.18], ["Ga", 0.75, 0.5, 0.18], ["As", 0.125, 0.125, 0.135], ["As", 0.375, 0.375, 0.135], ["As", 0.125, 0.625, 0.135], ["As", 0.375, 0.875, 0.135], ["As", 0.625, 0.125, 0.135], ["As", 0.875, 0.375, 0.135], ["As", 0.625, 0.625, 0.135], ["As", 0.875, 0.875, 0.135], ["Ga", 0.0073, 0.9994, 0.0874], ["Ga", 0.244, 0.2499, 0.0884], ["Ga", 0.9971, 0.5045, 0.0879], ["Ga", 0.2486, 0.7475, 0.0888], ["Ga", 0.4994, 0.006, 0.0902], ["Ga", 0.7481, 0.2529, 0.089], ["Ga", 0.5021, 0.4982, 0.0919], ["Ga", 0.7471, 0.7533, 0.0914], ["As", 0.1274, 0.3821, 0.0403], ["As", 0.368, 0.1205, 0.0438], ["As", 0.1226, 0.8645, 0.041], ["As", 0.3885, 0.6256, 0.0477], ["As", 0.6128, 0.372, 0.044], ["As", 0.8827, 0.141, 0.0424], ["As", 0.6306, 0.8861, 0.0468], ["As", 0.85, 0.6184, 0.0459], ["Ga", 0.9723, 0.2931, 0.9942], ["Ga", 0.2911, 0.9552, 0.0003], ["Ga", 0.952, 0.7601, 0.0034], ["Ga", 0.2851, 0.4916, 0.001], ["Ga", 0.4648, 0.2681, 0.9994], ["Ga", 0.7714, 0.9961, 0.0036], ["Ga", 0.5089, 0.7583, 0.0029], ["Ga", 0.701, 0.5117, 0.9945], ["Ta", 0.8444, 0.2779, 0.7484], ["O", 0.9842, 0.0636, 0.5241], ["O", 0.212, 0.6671, 0.8838], ["O", 0.9544, 0.386, 0.7731], ["Ta", 0.5202, 0.586, 0.7066], ["Hf", 0.0132, 0.2015, 0.8725], ["Hf", 0.3768, 0.7091, 0.8719], ["O", 0.1319, 0.6222, 0.4731], ["O", 0.0437, 0.5135, 0.9082], ["Ta", 0.4073, 0.3718, 0.5373], ["O", 0.8823, 0.1155, 0.6387], ["O", 0.1231, 0.5528, 0.7422], ["O", 0.1809, 0.5548, 0.65], ["O", 0.3967, 0.7524, 0.5823], ["O", 0.5973, 0.1257, 0.4588], ["O", 0.3061, 0.2619, 0.5072], ["O", 0.1711, 0.7912, 0.8032], ["Ta", 0.7207, 0.6785, 0.7892], ["Ta", 0.0344, 0.1634, 0.6581], ["Ta", 0.1094, 0.6657, 0.9296], ["O", 0.632, 0.4657, 0.941], ["O", 0.0034, 0.0344, 0.9032], ["O", 0.9613, 0.9241, 0.7869], ["O", 0.5329, 0.5058, 0.5684], ["O", 0.5015, 0.4908, 0.7573], ["O", 0.5964, 0.1987, 0.7245], ["O", 0.1559, 0.2046, 0.7764], ["O", 0.7465, 0.0424, 0.9479], ["O", 0.7466, 0.5167, 0.7948], ["Hf", 0.6308, 0.1242, 0.9096], ["O", 0.3754, 0.6042, 0.821], ["O", 0.7638, 0.0154, 0.8675], ["O", 0.708, 0.6992, 0.5876], ["O", 0.9632, 0.813, 0.8667], ["O", 0.2998, 0.2134, 0.5883], ["O", 0.0262, 0.5168, 0.5781], ["O", 0.1213, 0.8388, 0.934], ["O", 0.5101, 0.0189, 0.5723], ["O", 0.88, 0.891, 0.9788], ["O", 0.7212, 0.1245, 0.5707], ["Hf", 0.606, 0.8753, 0.8572], ["O", 0.1975, 0.6033, 0.9722], ["O", 0.843, 0.104, 0.7476], ["O", 0.8449, 0.9191, 0.5776], ["O", 0.5153, 0.7805, 0.9031], ["Ta", 0.4051, 0.1006, 0.6096], ["O", 0.6146, 0.0457, 0.7941], ["O", 0.528, 0.0165, 0.8832], ["O", 0.8578, 0.424, 0.9755], ["O", 0.8845, 0.7015, 0.7791], ["Ta", 0.542, 0.6597, 0.5879], ["O", 0.628, 0.6663, 0.9754], ["O", 0.5303, 0.2577, 0.5511], ["O", 0.1501, 0.1281, 0.4781], ["Hf", 0.862, 0.9083, 0.9135], ["O", 0.7453, 0.2673, 0.7964], ["O", 0.5597, 0.4558, 0.8465], ["O", 0.8154, 0.7513, 0.5012], ["O", 0.7034, 0.3173, 0.6268], ["O", 0.3333, 0.9949, 0.6449], ["Ta", 0.3956, 0.8773, 0.539], ["O", 0.7049, 0.9654, 0.5127], ["O", 0.3629, 0.8539, 0.7484], ["O", 0.114, 0.0491, 0.6904], ["O", 0.9862, 0.225, 0.713], ["Ta", 0.3055, 0.9026, 0.8012], ["Hf", 0.1594, 0.4295, 0.6037], ["Hf", 0.7069, 0.3195, 0.5645], ["O", 0.3581, 0.0673, 0.8082], ["Hf", 0.2684, 0.2326, 0.8233], ["O", 0.4476, 0.8318, 0.8259], ["O", 0.759, 0.349, 0.706], ["O", 0.6333, 0.6788, 0.736], ["Ta", 0.201, 0.6351, 0.7], ["O", 0.3965, 0.072, 0.7234], ["O", 0.2842, 0.9976, 0.5557], ["Ta", 0.9046, 0.4387, 0.9172], ["O", 0.5667, 0.7948, 0.5401], ["O", 0.0472, 0.5918, 0.8224], ["O", 0.7278, 0.8537, 0.8045], ["O", 0.3951, 0.8497, 0.9796], ["O", 0.522, 0.2222, 0.9469], ["O", 0.624, 0.6173, 0.4711], ["O", 0.1853, 0.9803, 0.7617], ["O", 0.1034, 0.3137, 0.5532], ["Ta", 0.739, 0.8192, 0.5456], ["Hf", 0.1697, 0.1462, 0.5443], ["O", 0.4729, 0.9881, 0.4972], ["O", 0.9657, 0.4219, 0.4842], ["Ta", 0.0078, 0.7723, 0.8124], ["Hf", 0.492, 0.3869, 0.9102], ["Ta", 0.0925, 0.4556, 0.7968], ["O", 0.4411, 0.4493, 0.4888], ["O", 0.1061, 0.3369, 0.8429], ["Hf", 0.2712, 0.9514, 0.7051], ["O", 0.7316, 0.7998, 0.9014], ["Hf", 0.7969, 0.0195, 0.8027], ["Hf", 0.0434, 0.0853, 0.7595], ["O", 0.1757, 0.794, 0.6924], ["O", 0.8858, 0.2632, 0.566], ["O", 0.3053, 0.4578, 0.5717], ["O", 0.9493, 0.6871, 0.9502], ["O", 0.3633, 0.6321, 0.7103], ["O", 0.5028, 0.1924, 0.6445], ["O", 0.3166, 0.8011, 0.4969], ["Ta", 0.89, 0.0824, 0.5775], ["O", 0.1839, 0.1305, 0.8692], ["O", 0.3673, 0.3488, 0.8634], ["O", 0.5369, 0.6491, 0.6485], ["Ta", 0.6129, 0.2957, 0.675], ["Ta", 0.4939, 0.1297, 0.7659], ["O", 0.1115, 0.3027, 0.644], ["O", 0.0656, 0.102, 0.5973], ["Hf", 0.7269, 0.3938, 0.8405], ["Ta", 0.9522, 0.4083, 0.5419], ["O", 0.3822, 0.3905, 0.9692], ["Ta", 0.4244, 0.4537, 0.8095], ["O", 0.4356, 0.2717, 0.7898], ["O", 0.5298, 0.4347, 0.6786], ["O", 0.6345, 0.2786, 0.8801], ["Ta", 0.1711, 0.9795, 0.9059], ["O", 0.7942, 0.461, 0.5475], ["O", 0.9909, 0.2802, 0.935], ["O", 0.2458, 0.0408, 0.9521], ["Hf", 0.6291, 0.6377, 0.9103], ["O", 0.4556, 0.5701, 0.905], ["O", 0.8766, 0.3281, 0.8705], ["O", 0.2597, 0.4141, 0.7919], ["O", 0.7157, 0.2399, 0.5045], ["O", 0.9516, 0.1317, 0.8184], ["O", 0.6326, 0.6812, 0.8407], ["Ta", 0.6092, 0.0948, 0.5214], ["O", 0.2703, 0.8963, 0.8682], ["O", 0.7866, 0.5285, 0.8879]]}, "structure_after_r2scan": {"lattice_angstrom": [[11.336, 0.0, 0.0], [0.0, 11.336, 0.0], [0.0, 0.0, 31.487]], "sites_fractional": [["Ga", 0.0144, 0.0413, 0.463], ["Ga", 0.2518, 0.2316, 0.451], ["Ga", 0.0367, 0.5215, 0.4466], ["Ga", 0.2292, 0.7326, 0.4522], ["Ga", 0.5054, 0.9987, 0.4384], ["Ga", 0.7175, 0.2358, 0.446], ["Ga", 0.5171, 0.5276, 0.444], ["Ga", 0.7405, 0.7048, 0.4496], ["As", 0.14, 0.3718, 0.4061], ["As", 0.3704, 0.1211, 0.4009], ["As", 0.114, 0.8831, 0.4132], ["As", 0.3712, 0.6347, 0.4041], ["As", 0.6213, 0.3796, 0.4023], ["As", 0.8767, 0.1299, 0.4104], ["As", 0.6364, 0.8612, 0.4058], ["As", 0.8841, 0.6172, 0.4035], ["Ga", 0.0033, 0.2528, 0.3619], ["Ga", 0.2394, 0.9928, 0.3608], ["Ga", 0.0011, 0.7562, 0.3619], ["Ga", 0.2553, 0.5013, 0.3598], ["Ga", 0.4991, 0.2504, 0.3586], ["Ga", 0.7537, 0.9987, 0.3619], ["Ga", 0.5013, 0.7519, 0.3594], ["Ga", 0.7532, 0.4995, 0.359], ["As", 0.125, 0.125, 0.315], ["As", 0.375, 0.375, 0.315], ["As", 0.125, 0.625, 0.315], ["As", 0.375, 0.875, 0.315], ["As", 0.625, 0.125, 0.315], ["As", 0.875, 0.375, 0.315], ["As", 0.625, 0.625, 0.315], ["As", 0.875, 0.875, 0.315], ["Ga", 0.0, 0.0, 0.27], ["Ga", 0.25, 0.25, 0.27], ["Ga", 0.0, 0.5, 0.27], ["Ga", 0.25, 0.75, 0.27], ["Ga", 0.5, 0.0, 0.27], ["Ga", 0.75, 0.25, 0.27], ["Ga", 0.5, 0.5, 0.27], ["Ga", 0.75, 0.75, 0.27], ["As", 0.125, 0.375, 0.225], ["As", 0.375, 0.125, 0.225], ["As", 0.125, 0.875, 0.225], ["As", 0.375, 0.625, 0.225], ["As", 0.625, 0.375, 0.225], ["As", 0.875, 0.125, 0.225], ["As", 0.625, 0.875, 0.225], ["As", 0.875, 0.625, 0.225], ["Ga", 0.0, 0.25, 0.18], ["Ga", 0.25, 0.0, 0.18], ["Ga", 0.0, 0.75, 0.18], ["Ga", 0.25, 0.5, 0.18], ["Ga", 0.5, 0.25, 0.18], ["Ga", 0.75, 0.0, 0.18], ["Ga", 0.5, 0.75, 0.18], ["Ga", 0.75, 0.5, 0.18], ["As", 0.125, 0.125, 0.135], ["As", 0.375, 0.375, 0.135], ["As", 0.125, 0.625, 0.135], ["As", 0.375, 0.875, 0.135], ["As", 0.625, 0.125, 0.135], ["As", 0.875, 0.375, 0.135], ["As", 0.625, 0.625, 0.135], ["As", 0.875, 0.875, 0.135], ["Ga", 0.0067, 0.9996, 0.0879], ["Ga", 0.2444, 0.2485, 0.0887], ["Ga", 0.9974, 0.503, 0.0878], ["Ga", 0.249, 0.7473, 0.0889], ["Ga", 0.4994, 0.0044, 0.0905], ["Ga", 0.7474, 0.2533, 0.0897], ["Ga", 0.5006, 0.4988, 0.0916], ["Ga", 0.7492, 0.7505, 0.0908], ["As", 0.1252, 0.3773, 0.0404], ["As", 0.3665, 0.1174, 0.0444], ["As", 0.1244, 0.8663, 0.0415], ["As", 0.3851, 0.624, 0.0466], ["As", 0.6092, 0.3671, 0.0447], ["As", 0.8803, 0.1402, 0.0436], ["As", 0.6286, 0.8826, 0.0473], ["As", 0.8521, 0.6142, 0.0442], ["Ga", 0.9707, 0.2856, 0.9949], ["Ga", 0.2914, 0.954, 0.9997], ["Ga", 0.9566, 0.7631, 0.0055], ["Ga", 0.2798, 0.4874, 0.001], ["Ga", 0.4611, 0.2629, 0.9998], ["Ga", 0.7667, 0.997, 0.0055], ["Ga", 0.5086, 0.7554, 0.0026], ["Ga", 0.6962, 0.505, 0.9951], ["Ta", 0.8376, 0.2616, 0.7482], ["O", 0.9863, 0.0606, 0.5238], ["O", 0.2086, 0.6554, 0.8858], ["O", 0.9481, 0.3699, 0.7729], ["Ta", 0.5187, 0.5701, 0.7068], ["Hf", 0.0082, 0.1861, 0.8729], ["Hf", 0.3729, 0.695, 0.8714], ["O", 0.1317, 0.6234, 0.4734], ["O", 0.0258, 0.513, 0.9116], ["Ta", 0.4098, 0.3683, 0.5355], ["O", 0.8798, 0.1081, 0.6379], ["O", 0.1201, 0.5363, 0.7423], ["O", 0.1913, 0.5329, 0.6511], ["O", 0.4003, 0.7507, 0.5835], ["O", 0.598, 0.1237, 0.4589], ["O", 0.3071, 0.2566, 0.5075], ["O", 0.1683, 0.7734, 0.8028], ["Ta", 0.7168, 0.6637, 0.7896], ["Ta", 0.033, 0.1487, 0.6585], ["Ta", 0.1023, 0.6624, 0.9298], ["O", 0.6244, 0.455, 0.9423], ["O", 0.001, 0.0183, 0.9043], ["O", 0.958, 0.9078, 0.7884], ["O", 0.5371, 0.5013, 0.5672], ["O", 0.5015, 0.475, 0.7581], ["O", 0.5929, 0.1798, 0.7238], ["O", 0.1505, 0.1904, 0.7765], ["O", 0.742, 0.0304, 0.9487], ["O", 0.7412, 0.5016, 0.7953], ["Hf", 0.6262, 0.1097, 0.9102], ["O", 0.3701, 0.5891, 0.8209], ["O", 0.7573, 0.001, 0.8677], ["O", 0.7061, 0.6994, 0.5886], ["O", 0.9671, 0.7948, 0.8681], ["O", 0.2914, 0.2084, 0.5903], ["O", 0.0338, 0.5028, 0.5825], ["O", 0.1347, 0.8317, 0.937], ["O", 0.51, 0.0145, 0.5721], ["O", 0.8798, 0.8942, 0.9841], ["O", 0.72, 0.119, 0.5703], ["Hf", 0.6029, 0.863, 0.8578], ["O", 0.1806, 0.5973, 0.9744], ["O", 0.8381, 0.0875, 0.7484], ["O", 0.8444, 0.9146, 0.5768], ["O", 0.5102, 0.7667, 0.903], ["Ta", 0.3958, 0.0893, 0.6086], ["O", 0.6084, 0.0306, 0.7945], ["O", 0.5227, 0.0015, 0.8843], ["O", 0.8511, 0.4121, 0.9761], ["O", 0.8808, 0.685, 0.7804], ["Ta", 0.5435, 0.6543, 0.5883], ["O", 0.6248, 0.6582, 0.9757], ["O", 0.5294, 0.253, 0.5508], ["O", 0.1516, 0.123, 0.4775], ["Hf", 0.8639, 0.8852, 0.9182], ["O", 0.7397, 0.2503, 0.7967], ["O", 0.555, 0.441, 0.8471], ["O", 0.817, 0.7475, 0.5007], ["O", 0.6975, 0.3049, 0.627], ["O", 0.3286, 0.9832, 0.6451], ["Ta", 0.399, 0.8722, 0.5389], ["O", 0.7046, 0.9611, 0.5119], ["O", 0.3605, 0.8412, 0.7484], ["O", 0.1096, 0.0321, 0.6907], ["O", 0.9799, 0.2078, 0.7131], ["Ta", 0.3008, 0.889, 0.8013], ["Hf", 0.1675, 0.4091, 0.6045], ["Hf", 0.7066, 0.316, 0.5649], ["O", 0.3531, 0.0541, 0.8082], ["Hf", 0.2643, 0.2192, 0.8233], ["O", 0.4436, 0.818, 0.826], ["O", 0.7511, 0.3346, 0.7065], ["O", 0.6318, 0.6631, 0.736], ["Ta", 0.2014, 0.6174, 0.7003], ["O", 0.3894, 0.0588, 0.7235], ["O", 0.2881, 0.9951, 0.5569], ["Ta", 0.8958, 0.4216, 0.9178], ["O", 0.5665, 0.7899, 0.5386], ["O", 0.0442, 0.5738, 0.8229], ["O", 0.7235, 0.839, 0.8046], ["O", 0.3964, 0.8494, 0.9796], ["O", 0.5179, 0.2118, 0.9478], ["O", 0.6262, 0.6137, 0.4704], ["O", 0.1805, 0.965, 0.7621], ["O", 0.1024, 0.3039, 0.5529], ["Ta", 0.7387, 0.8156, 0.5445], ["Hf", 0.167, 0.1384, 0.5438], ["O", 0.4728, 0.9853, 0.4969], ["O", 0.9659, 0.4272, 0.487], ["Ta", 0.0053, 0.7568, 0.8131], ["Hf", 0.4872, 0.3733, 0.9106], ["Ta", 0.0877, 0.4391, 0.7961], ["O", 0.4413, 0.4458, 0.4871], ["O", 0.0999, 0.3225, 0.843], ["Hf", 0.2665, 0.9355, 0.7049], ["O", 0.7277, 0.788, 0.903], ["Hf", 0.7917, 0.005, 0.8038], ["Hf", 0.0386, 0.0704, 0.7598], ["O", 0.1758, 0.776, 0.6924], ["O", 0.8847, 0.2578, 0.5661], ["O", 0.3085, 0.4505, 0.571], ["O", 0.9433, 0.716, 0.947], ["O", 0.3631, 0.617, 0.7127], ["O", 0.4947, 0.1801, 0.6441], ["O", 0.3157, 0.7992, 0.4974], ["Ta", 0.8888, 0.0773, 0.577], ["O", 0.179, 0.1197, 0.8691], ["O", 0.3635, 0.3339, 0.8632], ["O", 0.5359, 0.6352, 0.6488], ["Ta", 0.6057, 0.2797, 0.6746], ["Ta", 0.4886, 0.1149, 0.7656], ["O", 0.1106, 0.288, 0.646], ["O", 0.0637, 0.0916, 0.5972], ["Hf", 0.7219, 0.3777, 0.8405], ["Ta", 0.9537, 0.405, 0.5443], ["O", 0.3767, 0.3835, 0.9696], ["Ta", 0.4211, 0.439, 0.8095], ["O", 0.4329, 0.2576, 0.7893], ["O", 0.5209, 0.4181, 0.679], ["O", 0.6309, 0.2647, 0.8808], ["Ta", 0.1712, 0.9712, 0.9068], ["O", 0.797, 0.4593, 0.5523], ["O", 0.9875, 0.2686, 0.9356], ["O", 0.246, 0.0401, 0.9517], ["Hf", 0.6239, 0.625, 0.9106], ["O", 0.4507, 0.5572, 0.9045], ["O", 0.8714, 0.3117, 0.8704], ["O", 0.2563, 0.398, 0.7921], ["O", 0.7161, 0.237, 0.5049], ["O", 0.9483, 0.1163, 0.8187], ["O", 0.6299, 0.6675, 0.8413], ["Ta", 0.6091, 0.0908, 0.5212], ["O", 0.2638, 0.8862, 0.8669], ["O", 0.7781, 0.5112, 0.8884]]}, "definitions": "The barrier for holes is the channel's valence edge less the insulator's, and that for electrons is the insulator's conduction edge less the channel's. By our own rule, the glass's valence edge passes over one filled level for every 20 anions, which in oxides usually puts it 0.2 to 0.7 eV under the highest, and with nitrogen can put it further. Its conduction edge passes over up to as many empty levels that are spread over fewer than ten atoms.", "run_times": ["r²SCAN and HSE06 on the channel's crystal in our DFT code (8 atoms): 46 s on 16 vCPUs (Intel Xeon).", "melt, quench and vibrations of the glass with PET-MAD, 6 runs (99 atoms): 2,014 to 2,420 s each on 4 vCPUs (AMD EPYC).", "r²SCAN relaxation of the glass in our DFT code, 6 runs (99 atoms): 110 to 450 s each on 16 vCPUs (AMD EPYC, Intel Xeon).", "levels of the glass in our DFT code, once with HSE06 and twice with dielectric-dependent PBE0, 6 runs (99 atoms): 310 to 580 s each on 16 vCPUs (AMD EPYC, Intel Xeon).", "melt and quench of the insulator on the channel with PET-MAD, 10 runs (222 atoms): 1,087 to 1,449 s each on 16 vCPUs (AMD EPYC).", "r²SCAN relaxation of the stack in our DFT code, 10 runs (222 atoms): 251 to 593 s each on 16 vCPUs (AMD EPYC, Intel Xeon)."]}